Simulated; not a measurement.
{"formula": "ZnInAlSe4", "space_group": "I-4", "property": "Seebeck coefficient against doping and temperature", "of": {"carriers": "holes"}, "method": {"name": "Boltzmann equation at a constant relaxation time, on r²SCAN's bands with spin–orbit coupling and without rVV10", "program": "The DFT code and BoltzTraP2 26.3.1", "known_error": "In our only tests with gaps over 1 eV in r²SCAN, on three oxides and TiCoSb, whose gaps reach 2.2 eV, it fell short of all 14 measured coefficients, typically by a third."}, "notes": ["BoltzTraP2 interpolated the bands from 166 k-points that symmetry leaves distinct, and misses further points near the edges by about 1 meV.", "Each mass is that of one parabolic band with as many holes and the same conductivity or Seebeck coefficient.", "The values without an axis are for grains of all orientations side by side.", "While one sign of carrier conducts, the coefficient depends on how the relaxation time changes with energy, and not on its length. The second set of values has scattering in proportion to the density of states, which in doped crystals missed measurements by more, nearly always falling short, and sometimes had the wrong sign.", "Doping only moves the Fermi level in the static crystal's bands, which is crude at 10²¹ per cm³. Phonon drag and polarons are left out, and whether the crystal can be so doped or so heated isn't calculated.", "The remaining notes are on the crystal's structure and ground state.", "The gap in r²SCAN+rVV10 is typically 20 to 30% too narrow, by our tests."], "caution": "Some of these results are doubtful; see the notes after them.", "values": {"net_doping_per_cm3": [1e+18, 1e+19, 1e+20, 1e+21], "seebeck_coefficient_microvolt_per_K": {"300 K": [474, 291, 169, 85], "600 K": [671, 475, 294, 145], "900 K": [755, 557, 363, 185]}, "seebeck_coefficient_with_scattering_by_density_of_states_microvolt_per_K": {"300 K": [339, 153, 36, 22], "600 K": [499, 304, 132, 45], "900 K": [603, 405, 218, 84]}, "seebeck_coefficient_by_axis_microvolt_per_K": {"a": {"300 K": [462, 280, 162, 79], "600 K": [658, 462, 281, 134], "900 K": [741, 544, 350, 174]}, "c": {"300 K": [507, 322, 185, 96], "600 K": [699, 503, 317, 163], "900 K": [777, 579, 384, 202]}}, "conductivity_over_relaxation_time_1e18_per_ohm_m_s": {"300 K": [0.032, 0.3, 2.4, 20], "600 K": [0.021, 0.21, 2.0, 17], "900 K": [0.016, 0.16, 1.6, 14]}, "conductivity_over_relaxation_time_by_axis_1e18_per_ohm_m_s": {"a": {"300 K": [0.036, 0.33, 2.4, 19], "600 K": [0.021, 0.21, 2.0, 15], "900 K": [0.015, 0.15, 1.5, 13]}, "c": {"300 K": [0.025, 0.24, 2.2, 21], "600 K": [0.021, 0.21, 2.1, 19], "900 K": [0.018, 0.18, 1.8, 17]}}, "fermi_level_below_the_valence_band_top_eV": {"300 K": [-0.07, -0.01, 0.07, 0.2], "600 K": [-0.23, -0.11, 0.01, 0.17], "900 K": [-0.44, -0.26, -0.08, 0.12]}, "conductivity_mass_in_electron_masses": {"300 K": [0.87, 0.93, 1.2, 1.4], "600 K": [1.3, 1.3, 1.4, 1.7], "900 K": [1.7, 1.7, 1.8, 2.0]}, "seebeck_mass_in_electron_masses": {"300 K": [0.86, 0.95, 1.6, 3.0], "600 K": [2.0, 2.0, 2.2, 2.9], "900 K": [2.5, 2.5, 2.6, 2.8]}, "highest_power_factor_over_relaxation_time_1e10_W_per_m_K2_s": {"300 K": 14, "600 K": 35, "900 K": 48}, "doping_at_that_power_factor_per_cm3": {"300 K": 9e+20, "600 K": 1e+21, "900 K": 1e+21}, "seebeck_coefficient_at_that_power_factor_microvolt_per_K": {"300 K": 88, "600 K": 145, "900 K": 185}, "with_a_coefficient_of_at_least_100_microvolt_per_K": {"highest_power_factor_over_relaxation_time_1e10_W_per_m_K2_s": {"300 K": 14}, "doping_at_that_power_factor_per_cm3": {"300 K": 7e+20}, "seebeck_coefficient_at_that_power_factor_microvolt_per_K": {"300 K": 100}}, "gap_of_these_bands_eV": 1.89}, "structure": {"cell": {"a": 5.711, "c": 10.931}, "sites": [["Zn", "2a", 0, 0, 0], ["In", "2b", 0, 0, 0.5], ["Al", "2c", 0, 0.5, 0.25], ["Se", "8g", 0.2337, 0.2449, 0.8614]], "relaxed_in": "r²SCAN+rVV10", "starting_structure": "a calculated one, made by putting other elements into a structure from the Materials Project or the Crystallography Open Database and relaxing it with the learned potential PET-OMat"}, "ground_state": {"method": "r²SCAN+rVV10", "program": "dft", "energy_above_hull_meV_per_atom": 0, "magnetic_order": "none"}, "notes_on_the_results": {"notes": ["The bands have a gap of 1.89 eV, against a gap of 2.01 eV without spin–orbit coupling.", "Within 0.3 eV of their top, the valence bands have maxima at Γ (one valley) and at Γ (one valley, 0.11 eV lower).", "The highest power factor is sought among the dopings of 10¹⁷ to 10²¹ per cm³ that give the coefficient the carriers' own sign, and leave the Fermi level within 0.5 eV of the gap. At 600 and 900 K it is still rising at one of those limits. At 300 K its coefficient is under 100 μV/K in size, so the carriers' own conduction of heat would leave a poor thermoelectric."]}, "run_times": {"this_property": ["r²SCAN single point, 2 runs (7 atoms): 8 s (4×4×4 k-mesh) and 15 s (245 k-points) on 4 vCPUs (AMD EPYC).", "r²SCAN single point with band energies, 2 runs (7 atoms, 4×4×4 k-mesh): 8 s (bands at 9 k-points) and 16 s (bands at 62 k-points) on 4 vCPUs (AMD EPYC).", "r²SCAN+SOC single point with band energies, 3 runs (7 atoms, 4×4×4 k-mesh): from 11 s (bands at 39 k-points) to 30 s (bands at 124 k-points) on 16 vCPUs (AMD EPYC), summing to 52 s.", "r²SCAN+SOC single point with band energies (7 atoms, 4×4×4 k-mesh, bands at 3 k-points): 20 s on 4 vCPUs (AMD EPYC).", "BoltzTraP2, band interpolation and Boltzmann transport (7 atoms, 10 bands, 166 irreducible k-points): 12 s on 4 vCPUs (Intel Xeon).", "BoltzTraP2, band interpolation and search for valleys (7 atoms, 10 bands, 166 irreducible k-points): 9 s on 4 vCPUs (Intel Xeon).", "Together these used 20 vCPU-minutes."]}}